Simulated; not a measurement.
{"guest": "N", "face": "NiSi(111)", "about": "N on the face and between the atoms under it. That bears on whether it gathers at the face of a growing film of NiSi, or is buried in it. The face was cut from the crystal with a = 5.16, b = 3.36, c = 5.60 Å, with Ni and Si outermost.", "coverage": "4 N atoms in the cell, or 5.2 on each nm². One goes under the face while the others stay on their sites.", "method": "Plane-wave PAW DFT in VASP 6.6.1, with its usual datasets at 450 eV. rev-vdW-DF2 made the structures, from the proposals of the learned potential PET-MAD. RPBE, BEEF-vdW and r²SCAN+rVV10 are single points on those, with all lengths scaled to each one's own lattice. The face is an ideal one, in a small cell with no other defect, and energies are electronic unless they say otherwise. The slab is Ni36Si40, 10.7 Å thick with its lowest 26 atoms held, in a cell of 0.77 nm² by 24.3 Å. Its k-mesh is 2×3 shifted for structures and 4×5 shifted for energies, which are extrapolated from a Gaussian smearing of 0.2 eV, and have a dipole correction. The slab's runs have no spin, and each state was tested for a magnet from one start in rev-vdW-DF2. As the clean slab relaxed, an atom moved by 0.33 Å from the ideal cut. Against rev-vdW-DF2's, lengths are +1.0% in RPBE, +0.5% in BEEF-vdW, -0.8% in r²SCAN+rVV10. A depth is measured from the surface that a ball of radius 4 Å traces as it rolls over the film's nuclei. An atom is on the face where that is negative, shallow down to 2.15 Å, and deep from there to 4.3 Å.", "search": "PET-MAD relaxed 64 layers on the lone atom's sites, and DFT 3 of them. The layer is the lowest whose atoms all stay apart and on the face. It was then lowered by 1 move of a single atom to a better site on the face. The atom that goes under is PET-MAD's most weakly bound, among those whose removal moves no other by over 0.9 Å, if there are any. PET-MAD relaxed 480 starts of that atom, on the face and under it, and found 105 minima that leave the other atoms on their sites. DFT relaxed the lowest few of each zone, and also started in up to three shallow holes where PET-MAD has no minimum. A zone's state is the lowest that ended there. Any structure in which whole planes of the film had slid was set aside, even if lower, since these values are for the unfaulted film. PET-MAD then tried 96 bands between near minima, and 48 pushes of the atom. A top is the highest saddle that DFT converged on the lowest route that was found between two states, and was followed down on both sides. A route may begin at any site on the face whose depth is less than −0.8 Å, since moves along the face are taken to be easier. A lower state or route may exist, and a hop this near the face needn't have the bulk's barrier. Last, as a test, each buried state with a film atom over 0.6 Å off its clean site was shaken at random, by about 0.08 Å an atom, and relaxed again. One such shake can miss an unstable state.", "known_errors": ["Our check against measurements, mostly quoted ones, had only lone atoms in pure metals, with no halogen and only two on a lattice site. It added the interstitials' zero-point energies. For the deepest H's energy against the enthalpy of solution in the bulk, in 14 cases (H), rev-vdW-DF2 was off by a mean 0.11 eV (24% of their mean size), and by 21% in the changes between them, which met our mark. The first figure is 42% in RPBE, 52% in BEEF-vdW and 23% in r²SCAN+rVV10. For the face's state against the deepest, beside the enthalpy of segregation, in 15 cases (C, S, Si and H), rev-vdW-DF2 was off by a mean 0.29 eV (23% of their mean size), and by 56% in the changes between them, which missed our mark. The first figure is 25% in RPBE, 25% in BEEF-vdW and 30% in r²SCAN+rVV10. Those on a lattice site were off by 0.70 eV (50%) and 0.75 eV (79%), against measurements that we had marked beforehand as weak.", "For the barriers against measured ones, most of which are of diffusion in the bulk and were set beside the inner hop's, in 15 cases (C, H, N and O), rev-vdW-DF2 was off by a mean 0.24 eV (18% of their mean size), and by 34% in the changes between them, which missed our mark. The first figure is 17% in RPBE, 19% in BEEF-vdW and 19% in r²SCAN+rVV10.", "In random samples, the differences between a case's states and tops moved by a mean 0.01 eV (1% of their mean size) and at most 0.10 eV, in 174 cases, with two more k-points each way in rev-vdW-DF2. Lone atoms' formation energies then moved by a mean 0.01 eV (1% of their mean size) and at most 0.14 eV, in 171 cases. The Bader charges' grid wasn't tested.", "Our DFT code, a second code with its own datasets, differed on the energies between states and tops by a mean 0.02 eV (1% of their mean size) and at most 0.14 eV, in 122 cases, and in r²SCAN+rVV10 by a mean 0.02 eV (1% of their mean size) and at most 0.15 eV, in 122 cases. It didn't repeat the formation energies.", "On lattice sites, a larger slab moved those differences in rev-vdW-DF2 by a mean 0.11 eV (13% of their mean size) and at most 0.53 eV, in 18 cases, and the formation energies by a mean 0.09 eV (5% of their mean size) and at most 0.59 eV, in 20 cases.", "Between the atoms, a larger slab moved those differences in rev-vdW-DF2 by a mean 0.08 eV (4% of their mean size) and at most 0.37 eV, in 9 cases, and the formation energies by a mean 0.05 eV (4% of their mean size) and at most 0.20 eV, in 9 cases.", "With three times the starts, on the same potential, 1 of 119 states and 1 of 15 tops were new or over 0.05 eV lower."], "states": {"on the face": {"mean_formation_energy_eV": {"from": "NH3 less 3/2 H2, in the gas", "rev-vdW-DF2": 0.11, "RPBE": 0.48, "BEEF-vdW": 0.16, "r²SCAN+rVV10": 0.09, "range": "0.39 eV, 186% of their mean size", "signs": "agree"}, "in_rev-vdW-DF2": {"depth_Å": -1.14, "height_over_the_clean_face's_outermost_atoms_Å": 0.55, "nearest_neighbours_Å": {"Si": [1.79, 1.8, 1.82]}, "nearest_other_guest_Å": 3.07, "bader_charge_e": -2.11, "largest_move_of_a_film_atom_Å": 1.74, "strain_energy_of_the_film_without_its_guests_on_the_structures_mesh_eV": 2.3, "wavenumbers_cm-1": "506 559 606", "it_and_its_neighbours_Å": "N 0.00 0.00 0.55; Si -1.08 -1.11 -0.34; Si -0.49 1.53 -0.28; Si 1.63 -0.31 -0.20; N -4.95 -3.34 0.46; N 3.01 -1.04 0.52; N -2.56 -1.68 0.33"}}, "shallow": {"energy_over_that_on_the_face_eV": {"rev-vdW-DF2": 1.69, "RPBE": 1.63, "BEEF-vdW": 1.67, "r²SCAN+rVV10": 1.87, "range": "0.24 eV, 14% of their mean size", "signs": "agree"}, "in_rev-vdW-DF2": {"depth_Å": 0.59, "height_over_the_clean_face's_outermost_atoms_Å": -1.37, "nearest_neighbours_Å": {"Si": [1.74, 1.81, 1.84], "Ni": [1.89]}, "nearest_other_guest_Å": 2.93, "bader_charge_e": -2.08, "largest_move_of_a_film_atom_Å": 1.55, "strain_energy_of_the_film_without_its_guests_on_the_structures_mesh_eV": 2.74, "wavenumbers_cm-1": "499 548 799", "it_and_its_neighbours_Å": "N 0.00 0.00 -1.37; Si -0.89 0.77 -0.08; Si -0.18 -1.57 -2.24; Si 0.19 1.15 -2.79; Ni 1.85 -0.37 -1.51; N -4.18 -1.93 0.54; N 4.11 0.58 0.64; N -2.02 -0.17 0.74"}}, "deep": {"energy_over_that_on_the_face_eV": {"rev-vdW-DF2": 2.23, "RPBE": 2.27, "BEEF-vdW": 2.3, "r²SCAN+rVV10": 2.37, "range": "0.14 eV, 6% of their mean size", "signs": "agree"}, "in_rev-vdW-DF2": {"depth_Å": 3.65, "height_over_the_clean_face's_outermost_atoms_Å": -4.18, "nearest_neighbours_Å": {"Si": [1.74, 1.8], "Ni": [1.99, 2.13, 2.13]}, "nearest_other_guest_Å": 5.8, "bader_charge_e": -1.83, "largest_move_of_a_film_atom_Å": 1.59, "strain_energy_of_the_film_without_its_guests_on_the_structures_mesh_eV": 2.79, "wavenumbers_cm-1": "323 490 716", "it_and_its_neighbours_Å": "N 0.00 0.00 -4.18; Si 0.87 1.04 -5.26; Si -1.51 0.32 -3.24; Ni 0.68 -1.56 -5.22; Ni -1.58 0.00 -5.60; Ni 0.95 0.42 -2.32; N -3.99 2.54 0.52; N 4.59 -2.66 0.63; N -1.19 -3.34 0.41"}}}, "barriers": {"rates": "By transition-state theory for one atom, at kT/h over the highest in free energy of the top and the two states, with no tunnelling or count of equivalent paths. Only that atom vibrates, harmonically and as in rev-vdW-DF2, with modes under 50 cm⁻¹ raised to that. At a top it has the two modes across its own motion.", "°C": [200, 300, 400], "from the face to the shallow state": {"route": "PET-MAD's route has 3 saddles, of which DFT tried the highest 2.", "inward": {"barrier_eV": {"rev-vdW-DF2": 2.13, "RPBE": 1.96, "BEEF-vdW": 2.01, "r²SCAN+rVV10": 2.27, "range": "0.31 eV, 15% of their mean size"}, "rev-vdW-DF2_zero_point_change_to_the_top_eV": -0.02, "rev-vdW-DF2_prefactor_at_300_°C_per_s": "7.7e+12", "log10_rate_constant_per_s": {"rev-vdW-DF2": [-9.7, -5.7, -3.0], "RPBE": [-7.9, -4.2, -1.7], "BEEF-vdW": [-8.4, -4.7, -2.0], "r²SCAN+rVV10": [-11.2, -7.0, -4.0], "range": [3.3, 2.8, 2.3]}}, "outward": {"barrier_eV": {"rev-vdW-DF2": 0.44, "RPBE": 0.33, "BEEF-vdW": 0.34, "r²SCAN+rVV10": 0.41, "range": "0.11 eV, 29% of their mean size"}, "rev-vdW-DF2_zero_point_change_to_the_top_eV": -0.03, "rev-vdW-DF2_prefactor_at_300_°C_per_s": "8.4e+12", "log10_rate_constant_per_s": {"rev-vdW-DF2": [8.5, 9.3, 9.8], "RPBE": [9.7, 10.3, 10.7], "BEEF-vdW": [9.5, 10.2, 10.6], "r²SCAN+rVV10": [8.8, 9.6, 10.1], "range": [1.2, 1.0, 0.9]}}, "top_in_rev-vdW-DF2": {"depth_Å": -0.25, "height_over_the_clean_face's_outermost_atoms_Å": -0.7, "nearest_neighbours_Å": {"Si": [1.7, 1.75], "Ni": [1.91]}, "nearest_other_guest_Å": 2.8, "bader_charge_e": -1.87, "largest_move_of_a_film_atom_Å": 1.66, "strain_energy_of_the_film_without_its_guests_on_the_structures_mesh_eV": 3.36, "wavenumbers_cm-1": "531 883", "it_and_its_neighbours_Å": "N 0.00 0.00 -0.70; Si -1.05 0.96 0.23; Si -0.51 -1.25 -1.81; Ni 1.61 -0.20 -1.71; N -4.39 -1.78 0.53; N 3.87 0.66 0.55; N -2.38 0.06 0.77"}, "minima_on_its_two_sides_in_rev-vdW-DF2": {"outer": {"is": "on the face", "depth_Å": -0.73, "eV_against_the_top_on_the_structures_mesh": -0.06}, "inner": {"is": "shallow", "depth_Å": 0.62, "eV_against_the_top_on_the_structures_mesh": -0.46}}}, "from the shallow state to the deep state": {"route": "PET-MAD's route has 6 saddles, of which DFT tried the highest 4. DFT tried the tops of 2 routes.", "inward": {"barrier_eV": {"rev-vdW-DF2": 1.38, "RPBE": 1.46, "BEEF-vdW": 1.48, "r²SCAN+rVV10": 1.47, "range": "0.10 eV, 7% of their mean size"}, "rev-vdW-DF2_zero_point_change_to_the_top_eV": -0.04, "rev-vdW-DF2_prefactor_at_300_°C_per_s": "9.3e+12", "log10_rate_constant_per_s": {"rev-vdW-DF2": [-1.3, 1.2, 3.0], "RPBE": [-2.2, 0.5, 2.4], "BEEF-vdW": [-2.4, 0.3, 2.2], "r²SCAN+rVV10": [-2.3, 0.4, 2.3], "range": [1.1, 0.9, 0.8]}}, "outward": {"barrier_eV": {"rev-vdW-DF2": 0.84, "RPBE": 0.82, "BEEF-vdW": 0.85, "r²SCAN+rVV10": 0.97, "range": "0.15 eV, 17% of their mean size"}, "rev-vdW-DF2_zero_point_change_to_the_top_eV": -0.02, "rev-vdW-DF2_prefactor_at_300_°C_per_s": "6.6e+12", "log10_rate_constant_per_s": {"rev-vdW-DF2": [4.0, 5.6, 6.7], "RPBE": [4.2, 5.8, 6.8], "BEEF-vdW": [3.9, 5.5, 6.6], "r²SCAN+rVV10": [2.7, 4.5, 5.8], "range": [1.5, 1.3, 1.0]}}, "top_in_rev-vdW-DF2": {"depth_Å": 3.0, "height_over_the_clean_face's_outermost_atoms_Å": -3.24, "nearest_neighbours_Å": {"Si": [1.76, 1.79], "Ni": [1.91]}, "nearest_other_guest_Å": 5.25, "bader_charge_e": -1.79, "largest_move_of_a_film_atom_Å": 1.62, "strain_energy_of_the_film_without_its_guests_on_the_structures_mesh_eV": 3.43, "wavenumbers_cm-1": "486 724", "it_and_its_neighbours_Å": "N 0.00 0.00 -3.24; Si -1.62 0.70 -3.30; Si 0.82 -1.54 -2.86; Ni 1.10 0.93 -1.97; N -4.06 3.21 0.50; N 4.47 -2.02 0.68; N -0.57 -3.76 0.38"}, "minima_on_its_two_sides_in_rev-vdW-DF2": {"outer": {"is": "deep", "depth_Å": 2.24, "eV_against_the_top_on_the_structures_mesh": -0.4}, "inner": {"is": "deep", "depth_Å": 3.55, "eV_against_the_top_on_the_structures_mesh": -0.42}}}}, "doubts": ["Some of these results are doubtful; see the notes after them."], "notes_on_the_results": {"doubts": ["The layer has rebuilt the face, with one of the film's atoms 1.7 Å off its clean site. The film's sites are counted from that form, and other such forms may be lower."]}, "run_times": ["rev-vdW-DF2 single points on a crystal at several volumes in VASP (8 atoms): 1,259 s on 16 vCPUs (AMD EPYC).", "RPBE single points on a crystal at several volumes in VASP (8 atoms): 200 s on 16 vCPUs (AMD EPYC).", "BEEF-vdW single points on a crystal at several volumes in VASP (8 atoms): 592 s on 16 vCPUs (AMD EPYC).", "r²SCAN+rVV10 single points on a crystal at several volumes in VASP (8 atoms): 719 s on 16 vCPUs (AMD EPYC).", "a search with the learned potential PET-MAD, 11 runs (76 to 80 atoms): 22 to 5,680 s each on 16 vCPUs (AMD EPYC, Intel Xeon).", "rev-vdW-DF2 relaxation of a slab in VASP, with the learned potential PET-MAD choosing the steps, 24 runs (76 to 80 atoms): 311 to 3,885 s each on 16 vCPUs (AMD EPYC, Intel Xeon).", "rev-vdW-DF2 single point on a slab in VASP, with Bader's charges by critic2, 8 runs (76 to 80 atoms): 587 to 1,469 s each on 16 vCPUs (AMD EPYC).", "RPBE, BEEF-vdW and r²SCAN+rVV10 single points on a slab in VASP, 6 runs (76 to 80 atoms): 3,552 to 4,977 s each on 16 vCPUs (AMD EPYC, Intel Xeon).", "rev-vdW-DF2 test for spin in VASP (76 atoms): 4,757 s on 16 vCPUs (AMD EPYC).", "rev-vdW-DF2 test for spin, force constants of a guest, and single point without it in VASP, 5 runs (80 atoms): 1,400 to 2,885 s each on 16 vCPUs (AMD EPYC, Intel Xeon).", "rev-vdW-DF2 search for a saddle in VASP, with the learned potential PET-MAD choosing the steps, 8 runs (80 atoms): 819 to 1,902 s each on 16 vCPUs (AMD EPYC, Intel Xeon).", "rev-vdW-DF2 relaxations from a saddle's two sides in VASP, with the learned potential PET-MAD choosing the steps, 2 runs (80 atoms): 2,406 to 2,507 s each on 16 vCPUs (AMD EPYC, Intel Xeon).", "rev-vdW-DF2 relaxation of a molecule, and its single points in four functionals, in VASP, 2 runs (2 to 4 atoms): 132 to 197 s each on 16 vCPUs (AMD EPYC, Intel Xeon)."]}